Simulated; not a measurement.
{"material": "Au(111) on TiSi₂(001) (C49 structure)", "family": "metal films on silicides and a germanide", "design": {"metal": "Au(111)", "substrate": "C49-TiSi2(001)"}, "interface": "Au(111) on TiSi₂(001) (C49 structure)", "metal_structure": "fcc", "model": "A clean film on a clean face, at 0 K. It is strained to a common cell with at least six of its atoms to a layer, and never to a smaller one or a multiple of that, even where the two lattices match, so it usually meets the face at many different sites. The work of adhesion is the work to part them, or twice the metal's surface energy if that is less. The contact angle follows from it by the Young–Dupré equation.", "method": "r²SCAN+rVV10 with PAW at 450 eV, in the DFT code. The learned potential PET-MAD searched for the face's reconstruction and the film's placing, and DFT relaxed the lowest that it found, with the ceramic's lower half held and the film's outer layers rigid. There is no dipole correction. Each material's crystal and surface energy, and an insulator's band edges, were calculated once beforehand, and aren't among this design's timed runs.", "check_against_measurements": {"summary": "No measurement of wetting was found for these crystals, so the values are unchecked. On insulating oxides and halides, the same method's changes were 0.73 J/m² off, against 0.84 for predicting none.", "properties": {}}, "work_of_adhesion_J_per_m2": 2.45, "work_to_part_J_per_m2": 2.48, "work_to_part_before_sides_relax_J_per_m2": 2.92, "work_to_part_by_PET_MAD_J_per_m2": 2.08, "given_back_as_sides_relax_J_per_m2": {"film": 0.27, "ceramic": 0.17}, "contact_angle_degrees": 0, "metal_surface_energy_J_per_m2": 1.22, "ceramic_surface_energy_mean_of_both_faces_J_per_m2": 1.88, "first_layer_above_highest_ceramic_atom_angstrom": 1.91, "first_layer_to_nearest_ceramic_atom": {"Au–Ti": {"least_angstrom": 2.64, "mean_angstrom": 3.09, "film_atoms": 16, "film_atoms_near_the_least": 7, "near_means_within_angstrom": 0.35}, "Au–Si": {"least_angstrom": 2.39, "mean_angstrom": 2.6, "film_atoms": 16, "film_atoms_near_the_least": 14, "near_means_within_angstrom": 0.35}}, "in_the_top_angstrom_of_a_cell_of_the_bare_face": "2 Si and 1 Ti", "area_angstrom2": 118.6, "film_principal_strains": [0.0655, -0.0446], "angle_as_laid_between_film_shortest_in_plane_bond_and_face_shortest_repeat_degrees": 24.7, "k_mesh": [3, 3, 1], "crystals": ["TiSi₂ is indexed in Cmcm, with a = 3.521 Å, b = 13.469 Å, c = 3.562 Å, as DFT relaxed it. It started from the Materials Project's entry mp-1077503, which PET-MAD relaxed first."], "structure_relaxed_by_PET_MAD": {"cell_angstrom": [[-8.742, -6.814, 0.0], [4.289, -10.221, 0.0], [0.0, 0.0, 29.442]], "elements": ["Ti", "Ti", "Ti", "Ti", "Ti", "Si", "Si", "Si", "Si", "Si", "Si", "Si", "Si", "Si", "Si", "Ti", "Ti", "Ti", "Ti", "Ti", "Si", "Si", "Si", "Si", "Si", "Si", "Si", "Si", "Si", "Si", "Ti", "Ti", "Ti", "Ti", "Ti", "Si", "Si", "Si", "Si", "Si", "Si", "Si", "Si", "Si", "Si", "Ti", "Ti", "Ti", "Ti", "Ti", "Si", "Si", "Si", "Si", "Si", "Si", "Si", "Si", "Si", "Si", "Ti", "Ti", "Ti", "Ti", "Ti", "Si", "Si", "Si", "Si", "Si", "Si", "Si", "Si", "Si", "Si", "Ti", "Ti", "Ti", "Ti", "Ti", "Si", "Si", "Si", "Si", "Si", "Si", "Si", "Si", "Si", "Si", "Au", "Au", "Au", "Au", "Au", "Au", "Au", "Au", "Au", "Au", "Au", "Au", "Au", "Au", "Au", "Au", "Au", "Au", "Au", "Au", "Au", "Au", "Au", "Au", "Au", "Au", "Au", "Au", "Au", "Au", "Au", "Au", "Au", "Au", "Au", "Au", "Au", "Au", "Au", "Au", "Au", "Au", "Au", "Au", "Au", "Au", "Au", "Au", "Au", "Au", "Au", "Au", "Au", "Au", "Au", "Au", "Au", "Au", "Au", "Au", "Au", "Au", "Au", "Au"], "positions_angstrom": [[-4.882, -13.284, 5.693], [-3.992, -9.877, 5.693], [-3.101, -6.47, 5.693], [-2.21, -3.063, 5.693], [2.969, -9.877, 5.693], [-0.735, -5.268, 5.5], [0.155, -1.861, 5.5], [-3.408, -15.488, 5.5], [-2.517, -12.082, 5.5], [-1.626, -8.675, 5.5], [-6.376, -11.074, 5.622], [-5.485, -7.667, 5.622], [-4.594, -4.26, 5.622], [0.585, -11.074, 5.622], [1.476, -7.667, 5.622], [0.416, -3.749, 7.372], [-7.436, -7.156, 7.372], [-2.256, -13.97, 7.372], [-1.366, -10.563, 7.372], [-0.475, -7.156, 7.372], [-3.866, -11.729, 7.392], [-2.975, -8.322, 7.392], [-2.084, -4.915, 7.392], [-1.193, -1.508, 7.392], [-4.756, -15.136, 7.392], [1.913, -5.961, 7.321], [-5.939, -9.368, 7.321], [-5.048, -5.961, 7.321], [0.131, -12.774, 7.321], [1.022, -9.368, 7.321], [-4.905, -13.277, 9.174], [-4.014, -9.87, 9.174], [-3.123, -6.463, 9.174], [-2.233, -3.056, 9.174], [2.947, -9.87, 9.174], [-0.573, -5.31, 9.174], [0.318, -1.903, 9.174], [-3.245, -15.531, 9.174], [-2.354, -12.124, 9.174], [-1.464, -8.717, 9.174], [-6.38, -11.071, 9.174], [-5.489, -7.664, 9.174], [-4.599, -4.257, 9.174], [0.581, -11.071, 9.174], [1.472, -7.664, 9.174], [0.448, -3.76, 10.925], [-7.4, -7.142, 10.938], [-2.229, -13.999, 10.948], [-1.318, -10.552, 10.946], [-0.438, -7.182, 10.939], [-3.903, -11.729, 10.905], [-2.994, -8.297, 10.944], [-2.12, -4.928, 10.938], [-1.241, -1.485, 10.929], [-4.775, -15.136, 10.958], [1.921, -5.958, 10.916], [-5.947, -9.362, 10.924], [-5.023, -5.948, 10.947], [0.136, -12.786, 10.929], [1.05, -9.376, 10.953], [-4.889, -13.242, 12.66], [-4.012, -9.906, 12.602], [-3.115, -6.464, 12.715], [-2.214, -3.074, 12.656], [2.972, -9.886, 12.704], [-0.56, -5.325, 12.698], [0.261, -1.896, 12.704], [-3.348, -15.477, 12.835], [-2.358, -12.114, 12.67], [-1.574, -8.686, 12.816], [-6.361, -11.092, 12.745], [-5.514, -7.634, 12.733], [-4.584, -4.244, 12.761], [0.59, -11.108, 12.75], [1.481, -7.632, 12.732], [0.475, -3.762, 14.392], [-7.451, -7.229, 14.413], [-2.17, -13.857, 14.462], [-1.346, -10.627, 14.427], [-0.407, -7.132, 14.471], [-3.792, -11.71, 14.52], [-3.252, -8.815, 14.684], [-1.948, -4.796, 14.517], [-1.186, -1.79, 14.673], [-4.697, -14.592, 14.796], [1.987, -6.002, 14.531], [-5.884, -9.352, 14.381], [-5.178, -5.908, 14.508], [0.26, -12.8, 14.571], [0.95, -9.346, 14.341], [-5.681, -16.62, 15.705], [-3.44, -14.403, 16.874], [-10.226, -18.852, 16.816], [-8.404, -16.382, 16.684], [-4.057, -18.918, 16.673], [-1.962, -16.73, 16.762], [-8.891, -21.29, 16.578], [-7.222, -18.922, 16.71], [-2.868, -21.623, 16.733], [-1.049, -19.324, 16.734], [-7.586, -23.659, 15.714], [-5.778, -21.373, 16.8], [-6.468, -14.092, 16.717], [-0.023, -21.939, 16.884], [-6.908, -26.352, 16.878], [-5.131, -24.019, 17.124], [-6.739, -17.259, 19.051], [-4.931, -14.971, 19.175], [-2.955, -12.649, 19.243], [-9.752, -17.095, 19.169], [-5.659, -19.772, 19.141], [-3.751, -17.435, 19.069], [-1.805, -15.138, 19.158], [-8.642, -19.641, 19.165], [-4.584, -22.32, 19.266], [-2.705, -19.995, 19.133], [-0.763, -17.689, 19.156], [-7.583, -22.185, 19.027], [-3.552, -24.962, 19.214], [-1.656, -22.6, 19.184], [0.246, -20.277, 19.214], [-6.65, -24.77, 19.283], [-8.352, -17.981, 21.574], [-6.435, -15.638, 21.574], [-4.517, -13.296, 21.574], [-2.6, -10.954, 21.574], [-7.28, -20.536, 21.574], [-5.362, -18.194, 21.574], [-3.445, -15.851, 21.574], [-1.527, -13.509, 21.574], [-6.208, -23.091, 21.574], [-4.29, -20.749, 21.574], [-2.373, -18.406, 21.574], [-0.455, -16.064, 21.574], [-5.136, -25.646, 21.574], [-3.218, -23.304, 21.574], [-1.301, -20.962, 21.574], [0.617, -18.62, 21.574], [-5.081, -16.561, 23.942], [-3.163, -14.219, 23.942], [-9.988, -18.69, 23.942], [-8.07, -16.348, 23.942], [-4.008, -19.116, 23.942], [-2.091, -16.774, 23.942], [-8.916, -21.246, 23.942], [-6.998, -18.903, 23.942], [-2.936, -21.672, 23.942], [-1.019, -19.329, 23.942], [-7.844, -23.801, 23.942], [-5.926, -21.459, 23.942], [-6.153, -14.006, 23.942], [0.053, -21.884, 23.942], [-6.771, -26.356, 23.942], [-4.854, -24.014, 23.942]]}, "structure_relaxed_by_DFT": {"cell_angstrom": [[-8.742, -6.814, 0.0], [4.289, -10.221, 0.0], [0.0, 0.0, 29.442]], "elements": ["Ti", "Ti", "Ti", "Ti", "Ti", "Si", "Si", "Si", "Si", "Si", "Si", "Si", "Si", "Si", "Si", "Ti", "Ti", "Ti", "Ti", "Ti", "Si", "Si", "Si", "Si", "Si", "Si", "Si", "Si", "Si", "Si", "Ti", "Ti", "Ti", "Ti", "Ti", "Si", "Si", "Si", "Si", "Si", "Si", "Si", "Si", "Si", "Si", "Ti", "Ti", "Ti", "Ti", "Ti", "Si", "Si", "Si", "Si", "Si", "Si", "Si", "Si", "Si", "Si", "Ti", "Ti", "Ti", "Ti", "Ti", "Si", "Si", "Si", "Si", "Si", "Si", "Si", "Si", "Si", "Si", "Ti", "Ti", "Ti", "Ti", "Ti", "Si", "Si", "Si", "Si", "Si", "Si", "Si", "Si", "Si", "Si", "Au", "Au", "Au", "Au", "Au", "Au", "Au", "Au", "Au", "Au", "Au", "Au", "Au", "Au", "Au", "Au", "Au", "Au", "Au", "Au", "Au", "Au", "Au", "Au", "Au", "Au", "Au", "Au", "Au", "Au", "Au", "Au", "Au", "Au", "Au", "Au", "Au", "Au", "Au", "Au", "Au", "Au", "Au", "Au", "Au", "Au", "Au", "Au", "Au", "Au", "Au", "Au", "Au", "Au", "Au", "Au", "Au", "Au", "Au", "Au", "Au", "Au", "Au", "Au"], "positions_angstrom": [[-4.882, -13.284, 5.693], [-3.992, -9.877, 5.693], [-3.101, -6.47, 5.693], [-2.21, -3.063, 5.693], [2.969, -9.877, 5.693], [-0.735, -5.268, 5.5], [0.155, -1.861, 5.5], [-3.408, -15.488, 5.5], [-2.517, -12.082, 5.5], [-1.626, -8.675, 5.5], [-6.376, -11.074, 5.622], [-5.485, -7.667, 5.622], [-4.594, -4.26, 5.622], [0.585, -11.074, 5.622], [1.476, -7.667, 5.622], [0.416, -3.749, 7.372], [-7.436, -7.156, 7.372], [-2.256, -13.97, 7.372], [-1.366, -10.563, 7.372], [-0.475, -7.156, 7.372], [-3.866, -11.729, 7.392], [-2.975, -8.322, 7.392], [-2.084, -4.915, 7.392], [-1.193, -1.508, 7.392], [-4.756, -15.136, 7.392], [1.913, -5.961, 7.321], [-5.939, -9.368, 7.321], [-5.048, -5.961, 7.321], [0.131, -12.774, 7.321], [1.022, -9.368, 7.321], [-4.905, -13.277, 9.174], [-4.014, -9.87, 9.174], [-3.123, -6.463, 9.174], [-2.233, -3.056, 9.174], [2.947, -9.87, 9.174], [-0.573, -5.31, 9.174], [0.318, -1.903, 9.174], [-3.245, -15.531, 9.174], [-2.354, -12.124, 9.174], [-1.464, -8.717, 9.174], [-6.38, -11.071, 9.174], [-5.489, -7.664, 9.174], [-4.599, -4.257, 9.174], [0.581, -11.071, 9.174], [1.472, -7.664, 9.174], [0.439, -3.756, 10.959], [-7.41, -7.147, 10.966], [-2.231, -13.989, 10.972], [-1.332, -10.564, 10.97], [-0.444, -7.171, 10.966], [-3.877, -11.738, 10.922], [-2.988, -8.302, 10.946], [-2.102, -4.928, 10.952], [-1.223, -1.485, 10.945], [-4.771, -15.138, 10.961], [1.926, -5.96, 10.931], [-5.94, -9.368, 10.938], [-5.017, -5.956, 10.958], [0.141, -12.787, 10.946], [1.056, -9.379, 10.968], [-4.89, -13.263, 12.691], [-4.001, -9.892, 12.638], [-3.106, -6.478, 12.752], [-2.213, -3.07, 12.694], [2.976, -9.873, 12.75], [-0.568, -5.32, 12.732], [0.266, -1.89, 12.723], [-3.337, -15.486, 12.834], [-2.371, -12.12, 12.706], [-1.551, -8.696, 12.801], [-6.358, -11.1, 12.768], [-5.495, -7.643, 12.75], [-4.584, -4.258, 12.789], [0.596, -11.111, 12.784], [1.489, -7.638, 12.764], [0.481, -3.749, 14.422], [-7.436, -7.223, 14.422], [-2.181, -13.881, 14.484], [-1.354, -10.618, 14.449], [-0.432, -7.146, 14.46], [-3.861, -11.713, 14.504], [-3.157, -8.697, 14.629], [-1.965, -4.77, 14.534], [-1.17, -1.771, 14.665], [-4.676, -14.736, 14.746], [1.992, -6.008, 14.548], [-5.868, -9.362, 14.396], [-5.16, -5.923, 14.521], [0.226, -12.809, 14.571], [0.934, -9.34, 14.368], [-5.738, -16.656, 15.746], [-3.478, -14.418, 16.88], [-10.297, -18.824, 16.802], [-8.441, -16.397, 16.72], [-4.075, -18.916, 16.679], [-1.987, -16.725, 16.774], [-8.97, -21.272, 16.621], [-7.266, -18.945, 16.703], [-2.847, -21.668, 16.731], [-1.12, -19.318, 16.758], [-7.568, -23.598, 15.761], [-5.738, -21.376, 16.817], [-6.436, -14.141, 16.759], [-0.027, -21.908, 16.855], [-6.942, -26.274, 16.874], [-5.068, -24.01, 17.087], [-6.695, -17.247, 18.996], [-4.938, -14.974, 19.154], [-2.969, -12.654, 19.193], [-9.762, -17.099, 19.139], [-5.672, -19.771, 19.112], [-3.72, -17.417, 19.043], [-1.776, -15.117, 19.129], [-8.638, -19.627, 19.131], [-4.556, -22.323, 19.229], [-2.726, -19.998, 19.1], [-0.738, -17.676, 19.125], [-7.574, -22.182, 18.962], [-3.551, -24.973, 19.191], [-1.626, -22.595, 19.145], [0.252, -20.262, 19.167], [-6.629, -24.74, 19.235], [-8.333, -17.969, 21.48], [-6.416, -15.627, 21.48], [-4.498, -13.284, 21.48], [-2.581, -10.942, 21.48], [-7.261, -20.524, 21.48], [-5.344, -18.182, 21.48], [-3.426, -15.84, 21.48], [-1.509, -13.497, 21.48], [-6.189, -23.079, 21.48], [-4.272, -20.737, 21.48], [-2.354, -18.395, 21.48], [-0.436, -16.053, 21.48], [-5.117, -25.634, 21.48], [-3.199, -23.292, 21.48], [-1.282, -20.95, 21.48], [0.636, -18.608, 21.48], [-5.062, -16.55, 23.847], [-3.144, -14.207, 23.847], [-9.969, -18.679, 23.847], [-8.052, -16.336, 23.847], [-3.99, -19.105, 23.847], [-2.072, -16.762, 23.847], [-8.897, -21.234, 23.847], [-6.98, -18.892, 23.847], [-2.918, -21.66, 23.847], [-1.0, -19.318, 23.847], [-7.825, -23.789, 23.847], [-5.907, -21.447, 23.847], [-6.134, -13.994, 23.847], [0.072, -21.873, 23.847], [-6.753, -26.344, 23.847], [-4.835, -24.002, 23.847]]}, "work_of_adhesion_is_capped": "The calculated work to part is larger than the metal's own work of cohesion, so the work of adhesion is the latter. The work to part is the interface's, and a margin of under about 0.1 J/m² doesn't settle which would break first.", "run_times": ["search of a film's placings with PET-MAD (154 atoms): 117 s on 16 vCPUs (AMD EPYC).", "r²SCAN+rVV10 relaxation of a slab, 5 runs (64 to 154 atoms): 85 to 1,717 s each on 16 vCPUs (AMD EPYC, Intel Xeon)."]}